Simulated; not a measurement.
{"material": "amorphous Ti₀.₉Ba₀.₁O₁.₉ on GaN", "family": "amorphous insulators on GaN and silicon carbide", "design": {"channel": "GaN", "host": "Ti", "guest": "Ba", "share": 0.1, "nitrogen": 0}, "what": "one cell of amorphous Ti₀.₉Ba₀.₁O₁.₉", "formula": "Ba4Ti32O68", "method": "Quenched from the melt with the learned potential PET-MAD, which also gave the vibrations, and relaxed with its cell in r²SCAN (our DFT code). The gap with vibrations is from one snapshot, so its difference from the gap at rest is noisy. A gap is at Γ. It passes over one filled level for every 20 anions, and up to as many empty ones that are spread over fewer than ten atoms. The number of empty levels that are passed over is 1 in r²SCAN, 1 in HSE06, and in dielectric-dependent PBE0 1 at rest and 2 in the snapshot. So those four gaps may not all end on the same level. With 1 empty level passed over in each, and the same filled ones, the gaps would be 3.41, 4.60, 5.31 and 4.98 eV. Our DFT code is version 0.2.0, and VASP is version 6.6.1, in our patched build r10. PET-MAD gives forces in two ways, as the gradient of its energy and by a quicker direct prediction, which needn't agree with it. This cell was quenched with the gradient, and the glasses in the method's own check against measurements with the direct forces. The optical permittivity is from r²SCAN in VASP.", "check_against_measurements": {"summary": "Barriers for holes were compared with 18 photoemission values from three groups, mostly of simple oxides on GaN. A change of insulator within one group's values was 0.63 eV off, against 1.03 eV for predicting no change, but among the metal oxides alone it was hardly better than predicting no change. Barriers for electrons failed the same check (1.6 eV off, no better than no change), and oxynitrides, the interface's own dipole and the other properties are unchecked.", "properties": {"barrier for holes": {"bar": "missed, with an error in a change of 0.63 eV, where 0.5 was allowed and predicting no change gives 1.03", "least_change_taken_as_resolved": "0.65 eV"}}, "failed": {"barrier for electrons": "an error in a change of 1.63 eV, against a bar of 0.50 and 1.60 for predicting no change"}}, "known_limit": "Against 12 measured cases on GaN and SiC, ten of this method's conduction edges were within about 0.8 eV, as often high as low. MgO's was about 3 eV too low, and that of an oxide of Al and Ti 1.5 eV too high. So a change in the barrier for electrons between insulators was no better than predicting none.", "caveats": ["By our own rule, a cell is partly crystallised if its cations' strongest Bragg peak is over half a perfect crystal's. Glassy ones have 0.15 to 0.4 of it, and some lie between.", "The hybrid's gaps of these glasses can miss those of real films by about 2 eV either way. Silica's is 9.9 eV against a measured 8.9 (Afanas'ev and Stesmans, 2000), and MgO's barriers on GaN are 2.3 eV for holes and 0.1 for electrons, against a measured 1.2 and 2.8 (Supardan and colleagues, 2019)."], "quench_ps": 13.8, "partly_crystallised": false, "density_g_cm3": 3.356, "optical_permittivity_zz": 4.109, "gap_ev": {"r2scan": 3.413, "hse06": 4.604, "dielectric_dependent_pbe0": 5.306, "dielectric_dependent_pbe0_with_vibrations": 4.999}, "cations": {"Ba": {"anions_around": 6.5, "median_bond_angstrom": 2.778}, "Ti": {"anions_around": 4.938, "median_bond_angstrom": 1.891}}, "largest_force_left_ev_angstrom": 0.034, "structure_from_learned_potential": {"lattice_angstrom": [[11.59, 0.0, 0.0], [0.0, 11.59, 0.0], [0.0, 0.0, 11.59]], "sites_fractional": [["Ti", 0.3883, 0.2635, 0.0606], ["O", 0.1198, 0.7247, 0.9043], ["O", 0.5146, 0.7346, 0.2666], ["Ti", 0.6172, 0.2361, 0.2123], ["O", 0.2739, 0.5783, 0.848], ["O", 0.434, 0.1459, 0.6777], ["O", 0.8556, 0.8182, 0.5448], ["Ti", 0.7943, 0.5437, 0.8469], ["O", 0.4433, 0.5963, 0.5487], ["O", 0.5855, 0.0249, 0.8321], ["O", 0.7551, 0.5897, 0.9827], ["O", 0.5854, 0.2867, 0.7966], ["O", 0.3432, 0.3503, 0.9269], ["O", 0.9173, 0.4169, 0.1182], ["Ti", 0.4006, 0.7541, 0.6135], ["Ba", 0.9102, 0.7698, 0.9934], ["Ti", 0.5274, 0.8679, 0.7943], ["O", 0.7652, 0.3098, 0.515], ["Ti", 0.1465, 0.6711, 0.7545], ["Ti", 0.47, 0.6364, 0.3802], ["O", 0.5164, 0.2014, 0.3191], ["Ti", 0.314, 0.2193, 0.6079], ["Ti", 0.5023, 0.1574, 0.815], ["O", 0.6646, 0.873, 0.6772], ["O", 0.2886, 0.3615, 0.6812], ["O", 0.5386, 0.2893, 0.0821], ["O", 0.0672, 0.7289, 0.4173], ["Ti", 0.7632, 0.7594, 0.6567], ["O", 0.4294, 0.8781, 0.925], ["O", 0.6848, 0.3566, 0.2838], ["O", 0.9295, 0.6399, 0.2136], ["O", 0.1113, 0.532, 0.2745], ["Ti", 0.4014, 0.9928, 0.0366], ["Ti", 0.737, 0.9732, 0.2372], ["O", 0.831, 0.6849, 0.7806], ["Ti", 0.2149, 0.8865, 0.1679], ["O", 0.6127, 0.9423, 0.3342], ["O", 0.9104, 0.2483, 0.9234], ["Ti", 0.0309, 0.1102, 0.606], ["Ba", 0.5624, 0.6769, 0.0534], ["O", 0.0112, 0.3985, 0.5659], ["Ba", 0.7377, 0.0396, 0.5315], ["Ti", 0.8719, 0.138, 0.8055], ["Ti", 0.2699, 0.51, 0.1856], ["Ti", 0.0811, 0.2266, 0.2287], ["O", 0.6447, 0.5004, 0.7775], ["Ti", 0.4661, 0.8867, 0.325], ["O", 0.943, 0.4815, 0.8837], ["O", 0.186, 0.1301, 0.615], ["Ti", 0.0119, 0.8194, 0.5374], ["Ti", 0.9502, 0.4806, 0.2504], ["Ti", 0.6921, 0.3415, 0.6885], ["Ti", 0.2524, 0.4171, 0.8266], ["O", 0.1922, 0.72, 0.1538], ["O", 0.9924, 0.2331, 0.713], ["O", 0.1108, 0.354, 0.8567], ["O", 0.5991, 0.5491, 0.376], ["O", 0.258, 0.7035, 0.6427], ["O", 0.181, 0.9645, 0.2979], ["O", 0.1017, 0.2749, 0.0826], ["O", 0.6012, 0.4204, 0.5752], ["O", 0.8494, 0.4741, 0.3864], ["O", 0.3902, 0.0166, 0.3841], ["O", 0.357, 0.5912, 0.0792], ["O", 0.9381, 0.0259, 0.7022], ["O", 0.8122, 0.0308, 0.9095], ["O", 0.0977, 0.5294, 0.712], ["Ti", 0.0204, 0.9714, 0.3139], ["O", 0.4025, 0.1338, 0.9407], ["O", 0.9953, 0.0961, 0.2289], ["O", 0.3457, 0.2555, 0.4643], ["O", 0.7307, 0.1262, 0.2082], ["O", 0.0008, 0.3337, 0.3221], ["O", 0.5608, 0.0096, 0.0695], ["O", 0.3652, 0.1356, 0.1564], ["O", 0.7572, 0.1869, 0.7123], ["O", 0.9476, 0.1714, 0.4861], ["O", 0.3204, 0.3684, 0.1693], ["O", 0.4216, 0.8949, 0.6794], ["O", 0.3811, 0.8941, 0.1822], ["O", 0.0297, 0.8517, 0.2007], ["O", 0.5071, 0.7027, 0.7336], ["Ti", 0.9992, 0.355, 0.9884], ["Ti", 0.9194, 0.3277, 0.4669], ["O", 0.1519, 0.5151, 0.0495], ["O", 0.8316, 0.4129, 0.7216], ["O", 0.6543, 0.8263, 0.908], ["O", 0.0502, 0.7752, 0.6793], ["Ti", 0.6808, 0.965, 0.9713], ["O", 0.4246, 0.7898, 0.4529], ["Ti", 0.0638, 0.6984, 0.2607], ["Ti", 0.5728, 0.5664, 0.6494], ["Ti", 0.3609, 0.1555, 0.3275], ["Ba", 0.2122, 0.4998, 0.5016], ["O", 0.6876, 0.6426, 0.5822], ["O", 0.2327, 0.9634, 0.0397], ["O", 0.7563, 0.8919, 0.1045], ["O", 0.2044, 0.201, 0.3089], ["Ti", 0.9941, 0.3961, 0.7364], ["O", 0.8541, 0.9498, 0.3359], ["O", 0.0414, 0.9662, 0.4899], ["Ti", 0.2226, 0.6346, 0.9943], ["Ti", 0.6952, 0.4326, 0.4163], ["O", 0.3436, 0.5608, 0.3226]]}, "structure_after_r2scan": {"lattice_angstrom": [[11.804, 0.082, 0.2], [0.082, 11.722, -0.108], [0.2, -0.108, 11.336]], "sites_fractional": [["Ti", 0.3924, 0.2603, 0.0616], ["O", 0.1194, 0.721, 0.9132], ["O", 0.5158, 0.7344, 0.2599], ["Ti", 0.6165, 0.2327, 0.2104], ["O", 0.2695, 0.5718, 0.8423], ["O", 0.4295, 0.1407, 0.6745], ["O", 0.8646, 0.8096, 0.5454], ["Ti", 0.7884, 0.5424, 0.8465], ["O", 0.447, 0.5976, 0.5473], ["O", 0.587, 0.0251, 0.8208], ["O", 0.7457, 0.5893, 0.9867], ["O", 0.5767, 0.288, 0.7856], ["O", 0.3415, 0.3457, 0.9306], ["O", 0.9159, 0.4311, 0.1214], ["Ti", 0.4004, 0.7517, 0.6151], ["Ba", 0.9072, 0.7493, 0.0077], ["Ti", 0.5317, 0.8696, 0.7878], ["O", 0.7656, 0.3124, 0.5159], ["Ti", 0.1427, 0.6745, 0.7562], ["Ti", 0.4728, 0.6355, 0.3744], ["O", 0.5114, 0.2025, 0.3168], ["Ti", 0.31, 0.2142, 0.6111], ["Ti", 0.5031, 0.1559, 0.8085], ["O", 0.667, 0.8644, 0.6683], ["O", 0.2834, 0.3566, 0.6845], ["O", 0.5405, 0.2831, 0.0787], ["O", 0.0796, 0.732, 0.4266], ["Ti", 0.7648, 0.7497, 0.6512], ["O", 0.4326, 0.8777, 0.9227], ["O", 0.6887, 0.3472, 0.2844], ["O", 0.9388, 0.644, 0.2255], ["O", 0.1168, 0.5336, 0.2807], ["Ti", 0.3999, 0.9923, 0.0359], ["Ti", 0.7369, 0.9717, 0.2378], ["O", 0.827, 0.6798, 0.7789], ["Ti", 0.2181, 0.8841, 0.1703], ["O", 0.6117, 0.9383, 0.3347], ["O", 0.9066, 0.2562, 0.9312], ["Ti", 0.0313, 0.1173, 0.6074], ["Ba", 0.5509, 0.6811, 0.0383], ["O", 0.01, 0.4033, 0.5632], ["Ba", 0.7515, 0.0331, 0.5405], ["Ti", 0.8687, 0.1479, 0.8095], ["Ti", 0.2724, 0.5074, 0.1871], ["Ti", 0.0828, 0.2255, 0.2294], ["O", 0.6427, 0.5022, 0.7762], ["Ti", 0.4676, 0.8852, 0.3246], ["O", 0.9372, 0.4862, 0.8853], ["O", 0.1847, 0.1271, 0.6162], ["Ti", 0.0171, 0.8243, 0.5457], ["Ti", 0.9542, 0.4861, 0.2573], ["Ti", 0.6915, 0.3439, 0.6859], ["Ti", 0.2504, 0.4126, 0.8345], ["O", 0.1994, 0.7168, 0.1578], ["O", 0.9905, 0.2402, 0.7123], ["O", 0.1055, 0.3614, 0.855], ["O", 0.5972, 0.5436, 0.3657], ["O", 0.2586, 0.7044, 0.6449], ["O", 0.1798, 0.9659, 0.3006], ["O", 0.0978, 0.2785, 0.0817], ["O", 0.6002, 0.4221, 0.5711], ["O", 0.8468, 0.4756, 0.3872], ["O", 0.3891, 0.0169, 0.3825], ["O", 0.3562, 0.5828, 0.0727], ["O", 0.9362, 0.0348, 0.7033], ["O", 0.8014, 0.0461, 0.9096], ["O", 0.0866, 0.5402, 0.7088], ["Ti", 0.02, 0.9726, 0.3138], ["O", 0.4052, 0.1321, 0.9387], ["O", 0.0009, 0.0958, 0.2268], ["O", 0.3401, 0.2564, 0.4659], ["O", 0.7264, 0.1208, 0.2036], ["O", 0.0024, 0.3376, 0.3209], ["O", 0.5582, 0.0076, 0.0679], ["O", 0.3648, 0.1332, 0.155], ["O", 0.759, 0.1934, 0.7141], ["O", 0.9537, 0.176, 0.4831], ["O", 0.3211, 0.3652, 0.1751], ["O", 0.4255, 0.893, 0.6761], ["O", 0.3815, 0.8921, 0.1809], ["O", 0.0364, 0.8486, 0.2049], ["O", 0.5079, 0.7037, 0.7343], ["Ti", 0.9964, 0.3592, 0.9919], ["Ti", 0.9189, 0.3291, 0.4683], ["O", 0.1538, 0.5118, 0.0513], ["O", 0.8294, 0.412, 0.7237], ["O", 0.6547, 0.8297, 0.9014], ["O", 0.0522, 0.7864, 0.6915], ["Ti", 0.6796, 0.966, 0.9698], ["O", 0.4254, 0.7886, 0.4518], ["Ti", 0.0733, 0.6977, 0.2683], ["Ti", 0.5737, 0.5679, 0.6468], ["Ti", 0.3588, 0.1545, 0.3275], ["Ba", 0.2196, 0.4934, 0.5052], ["O", 0.6894, 0.637, 0.5733], ["O", 0.237, 0.9634, 0.0415], ["O", 0.7581, 0.8933, 0.0992], ["O", 0.2035, 0.1983, 0.3084], ["Ti", 0.9917, 0.4042, 0.7364], ["O", 0.8538, 0.9541, 0.334], ["O", 0.0346, 0.9686, 0.4908], ["Ti", 0.2229, 0.6293, 0.9951], ["Ti", 0.6941, 0.4329, 0.4148], ["O", 0.3472, 0.5624, 0.3215]]}, "run_times": ["r²SCAN and HSE06 on the channel's crystal in our DFT code (4 atoms): 11 s on 16 vCPUs (Intel Xeon).", "melt and quench of the insulator on the channel with PET-MAD, 10 runs (287 atoms): 811 to 1,988 s each on 16 vCPUs (AMD EPYC, Intel Xeon).", "r²SCAN relaxation of the stack in our DFT code, 10 runs (377 atoms): 428 to 2,160 s each on 16 vCPUs (AMD EPYC, Intel Xeon).", "melt, quench and vibrations of the glass with PET-MAD, on its energy's gradient, 6 runs (104 atoms): 2,004 to 4,101 s each on 4 vCPUs (AMD EPYC, Intel Xeon).", "r²SCAN relaxation of the glass in our DFT code, 6 runs (104 atoms): 92 to 647 s each on 16 vCPUs (AMD EPYC, Intel Xeon).", "levels of the glass in our DFT code, once with HSE06 and twice with dielectric-dependent PBE0, 6 runs (104 atoms): 461 to 753 s each on 16 vCPUs (AMD EPYC, Intel Xeon)."]}